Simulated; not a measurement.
{"formula": "Nb2Ru3Ge2", "space_group": "R3m", "property": "electric field gradients and quadrupole couplings", "method": {"name": "r²SCAN", "program": "dft", "known_error": "In our tests on 74 crystals, 83 quadrupole couplings of various elements lay typically 10% from the measured ones, and within 25% four times in five, though small ones can be far off."}, "notes": ["The gradients are for atoms at rest. Vzz is the tensor's principal value of largest size. A coupling is the size of eQVzz/h, for the isotope's tabulated quadrupole moment Q (Stone, IAEA, INDC(NDS)-0833, 2021). A site's number counts its element's sites in the structure's order.", "The remaining notes are on the crystal's structure and ground state.", "In an intermetallic compound, boride, carbide or silicide of a transition metal, the gap in r²SCAN can be too wide as well as too narrow."], "values": {"sites": {"Nb1": {"Vzz_1e21_V_per_m2": -11.5, "asymmetry": 0.0, "Vzz_axis": "along c (towards a neighbouring Ru)", "isotope": "93Nb", "quadrupole_coupling_size_MHz": 89.2, "highest_NQR_line_MHz": 14.9}, "Nb2": {"Vzz_1e21_V_per_m2": 10.1, "asymmetry": 0.0, "Vzz_axis": "along c (towards a neighbouring Ru)", "isotope": "93Nb", "quadrupole_coupling_size_MHz": 78.4, "highest_NQR_line_MHz": 13.1}, "Ru1": {"Vzz_1e21_V_per_m2": 2.89, "asymmetry": 0.0, "isotope": "101Ru", "quadrupole_coupling_size_MHz": 32.2, "highest_NQR_line_MHz": 9.66}, "Ru2": {"Vzz_1e21_V_per_m2": -0.72, "asymmetry": 0.0, "isotope": "101Ru", "quadrupole_coupling_size_MHz": 7.99, "highest_NQR_line_MHz": 2.4}, "Ru3": {"Vzz_1e21_V_per_m2": -1.5, "asymmetry": 0.0, "isotope": "101Ru", "quadrupole_coupling_size_MHz": 16.6, "highest_NQR_line_MHz": 4.99}, "Ge1": {"Vzz_1e21_V_per_m2": 6.32, "asymmetry": 0.0, "isotope": "73Ge", "quadrupole_coupling_size_MHz": 30.0, "highest_NQR_line_MHz": 5.0}, "Ge2": {"Vzz_1e21_V_per_m2": -3.12, "asymmetry": 0.0, "isotope": "73Ge", "quadrupole_coupling_size_MHz": 14.8, "highest_NQR_line_MHz": 2.46}}}, "structure": {"cell": {"a": 4.29, "c": 20.887}, "sites": [["Nb", "3a", 0, 0, 0], ["Nb", "3a", 0, 0, 0.4899], ["Ru", "3a", 0, 0, 0.1223], ["Ru", "3a", 0, 0, 0.6185], ["Ru", "3a", 0, 0, 0.8713], ["Ge", "3a", 0, 0, 0.2527], ["Ge", "3a", 0, 0, 0.7411]], "relaxed_in": "r²SCAN", "starting_structure": "a calculated one from the Open Quantum Materials Database"}, "ground_state": {"method": "r²SCAN", "program": "dft", "energy_above_hull_meV_per_atom": 0, "magnetic_order": "none"}, "notes_on_the_results": {"notes": ["By Löwdin's projections, Nb1's d orbitals hold 4.07 electrons, and dxy + dx²−y² − (dxz + dyz)/2 − dz² is −0.11, with z along the axis of Vzz; Nb2's d orbitals hold 4.07 electrons, and dxy + dx²−y² − (dxz + dyz)/2 − dz² is +0.10, with z along the axis of Vzz. These counts move charge from anions to cations, so they compare only between sites with like neighbours, and to about 0.03 electron. A positive imbalance makes Vzz more positive, but uneven p orbitals, which aren't counted, often outweigh it."]}, "run_times": {"this_property": ["r²SCAN single point with electric field gradients (7 atoms, 392 k-points): 15 s on 4 vCPUs (AMD EPYC).", "r²SCAN single point (7 atoms, 392 k-points): 18 s on 4 vCPUs (AMD EPYC).", "Together these used 2.2 vCPU-minutes."]}}